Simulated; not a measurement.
{"formula": "LiSn2As2", "space_group": "R-3m", "property": "sound speeds, the Debye temperature, and rough estimates of the thermal conductivity", "method": {"name": "Christoffel's equation for sound, starting from the crystal as relaxed in PBEsol", "program": "dft", "run_in": "PBEsol", "by_quantity": ["Debye temperature, longitudinal speed of sound, transverse speed of sound: PBEsol, from the elastic constants"], "in_general": "The elastic constants, from strained cells in the ground state's own method, give the speeds and the Debye temperature. Cahill's model gives the conductivity of a glass, and Slack's formula a rough one for the crystal, with no scattering calculated and the anharmonicity guessed from Poisson's ratio. In our test on 51 measured crystals, with r²SCAN's elastic constants, Slack's was typically off by a factor of 2.6, either way. The ground state's own program gives the stresses. Our own scripts fit the elastic constants to them, and apply the published formulas.", "caveats": ["The real crystal has Sn in place of some of this Li. This is the ideal LiSn₂As₂."]}, "structure": {"cell": {"a": 3.986, "c": 24.855}, "sites": [["Li", "3a", 0, 0, 0], ["Sn", "6c", 0, 0, 0.2143], ["As", "6c", 0, 0, 0.3959]], "relaxed_in": "PBEsol", "starting_structure": "a calculated one, made by putting other elements into a structure from the Materials Project or the Crystallography Open Database and relaxing it with the learned potential PET-OMat"}, "values": {"longitudinal_sound_speed_of_a_polycrystal_in_km/s": 3.49, "shear_sound_speed_of_a_polycrystal_in_km/s": 1.96, "Debye_mean_of_the_sound_speeds_in_km/s": 2.15, "highest_sound_speed_in_any_direction_in_km/s": 4.05, "lowest_sound_speed_in_any_direction_in_km/s": 1.71, "acoustic_impedance_of_a_polycrystal_in_MRayl": 20.1, "Debye_temperature_from_the_elastic_constants_in_K": 225, "least_lattice_thermal_conductivity_at_300_K_by_Cahill's_model_in_W/(m_K)": 0.49, "lattice_thermal_conductivity_at_300_K_by_Slack's_formula_in_W/(m_K)": null}, "notes_on_the_results": {"notes": ["Sound, from the elastic constants by the DFT code's PBEsol: in a polycrystal 3.49 km/s lengthwise and 1.96 in shear, from a bulk modulus of 40.7 GPa, a shear modulus of 22.1 GPa and a density of 5.74 g/cm³. Its acoustic impedance is 20.1 MRayl.", "The three waves' speeds in km/s are 4.05, 2.27 and 1.71 along a; 2.86, 1.72 and 1.72 along c. Over all directions they range from 1.71 to 4.05.", "Debye temperature: 225 K, from a mean speed of 2.15 km/s, which is over the single crystal's directions and weights the slowest waves most.", "Cahill's model gives 0.49 W/(m K) at 300 K for the conductivity that its lattice would have as a glass, which is roughly the least that it could have.", "In PBEsol it is a metal, whose electrons carry and scatter heat, so Slack's estimate is left out."]}, "run_times": {"this_calculation": ["PBEsol relaxation in a fixed cell for the elastic constants, 4 runs (5 atoms, 17×17×17 k-mesh, 5 steps): 53 s to 2.0 min each on 16 vCPUs, summing to 4.8 min."]}}